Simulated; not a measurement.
{"formula": "Mg2Si2As3P", "space_group": "C2", "property": "point defect", "of": {"defect": "O on P's site"}, "method": {"name": "r²SCAN supercell at one k-point, searched from several starting structures in PBEsol, corrected for its size, and set against HSE06's band edges", "program": "VASP 6.6.1, with our DFT code for the band edges and the permittivity, and pydefect 0.10.1 for the correction"}, "notes": ["Charges from +1 to −1 were calculated, in a supercell of 48 atoms whose images lie 10.7 Å apart. There, at one mean-value k-point, away from Γ, VASP relaxed twelve defect structures with PBEsol, and then, with r²SCAN, the best at each charge that the defect held. A relaxation stops, often at its first step in the second functional, once it is predicted to gain under 4 meV more in the first or 8 meV in the second, and that gain is counted. One that runs out of steps may have up to 50 meV left. The size correction (after Kumagai and Oba) uses a static permittivity of 10.6 to 10.9 by axis.", "O₂ is taken as no richer than at 1000 K and 1 bar, and all else is at 0 K.", "Only the nearest neighbours are listed, so longer bonds may be left out.", "The remaining notes are on the crystal's structure and ground state.", "The gap in r²SCAN is typically 20 to 30% too narrow, by our tests."], "values": {"host_band_gap_eV": 1.84, "stable_charges": [1, 0, -1], "transition_levels": [{"charges": "+1/0", "above_valence_band_eV": 0.94, "below_conduction_band_eV": 0.89}, {"charges": "0/-1", "above_valence_band_eV": 1.21, "below_conduction_band_eV": 0.62}], "formation_energy_with_fermi_level_at_valence_band_top_eV": {"+1": 1.29, "0": 2.23, "-1": 3.44}, "formation_energy_with_fermi_level_in_mid_gap_eV": 2.21, "growth_for_these_energies": {"favours_the_defect": "most", "chemical_potentials_from_elements_at_0_K_eV": {"O": -4.79, "P": -0.46}, "in_equilibrium_with": ["elemental Si", "solid MgSiP₂ from the Materials Project", "solid Mg₂SiO₄ from the Materials Project"]}, "unpaired_electrons": {"+1": 0, "0": 1, "-1": 0}, "capture_of_a_carrier": {"charge_before": 0, "captures": "hole", "zero_phonon_line_eV": 0.94, "relaxation_energy_eV": 0.4, "mean_phonon_energy_meV": 26, "huang_rhys_factor": 15.2, "classical_barrier_to_nonradiative_capture_eV": 0.18, "emission_peak_if_radiative_eV": 0.54, "emission_width_at_300_K_eV": 0.35}}, "structure": {"cell": {"a": 12.021, "b": 5.885, "c": 5.848, "beta": 118.53}, "sites": [["Mg", "4c", 0.1212, 0, 0.8647], ["Si", "4c", 0.123, 0.4879, 0.3784], ["As", "2a", 0, 0.7034, 0], ["As", "4c", 0.2501, 0.7409, 0.7149], ["P", "2b", 0, 0.2853, 0.5]], "relaxed_in": "r²SCAN", "starting_structure": "a calculated one from the Open Quantum Materials Database"}, "ground_state": {"method": "r²SCAN", "program": "our DFT code", "energy_above_hull_meV_per_atom": 2, "magnetic_order": "none"}, "notes_on_the_results": {"notes": ["Aligned by the mean electrostatic potential, HSE06's valence-band top lies 0.24 eV below r²SCAN's, and its conduction-band bottom 0.07 eV above r²SCAN's, whose gap is 1.52 eV with the supercell's settings. Unless it is said below, a deep level stays put while those edges move, so its depth changes by that edge's shift.", "At a charge of +1, it has 1 Si at 1.69 Å and 2 Mg at 2.06 Å, where P had 2 Si at 2.26 Å and 2 Mg at 2.55 Å (of which 1 Si is now 3.48 Å away), and lies 0.6 Å off the site. At a charge of 0, with one unpaired electron and 48% of the atoms' spin on one Si, it has 1 Si at 1.68 Å and 2 Mg at 2.05 Å, where P had 2 Si at 2.26 Å and 2 Mg at 2.55 Å (of which 1 Si is now 3.26 Å away), and lies 0.8 Å off the site. At a charge of −1, it has 1 Si at 1.66 Å and 2 Mg at 2.02 to 2.05 Å, where P had 2 Si at 2.26 Å and 2 Mg at 2.55 Å (of which 1 Si is now 3.15 Å away), and lies 0.9 Å off the site, and one Mg atom has moved 0.8 Å towards the defect's site.", "These energies put the crystal 2 meV per atom above its competing phases of other formulas, which is within the functional's error, so it is taken as level with them, which narrows the chemical potentials' range or fixes them.", "At a charge of 0 the defect can capture a hole from the valence-band top, which frees 0.94 eV. The atoms then move, by 3.1 amu^½ Å in mass-weighted distance, and give 0.40 eV to phonons, so the emission peaks at 0.54 eV. Of that relaxation, 0.04 eV is the correction for the cell's size, mostly for the ions' polarisation beyond it. The motion and its forces are only those within the cell. By the forces that set off that motion, the phonons' mean energy is 26 meV, and so the Huang–Rhys factor is 15. That makes the band 0.24 eV wide at half its height in the cold, and 0.35 eV at 300 K. The two states' parabolas cross 0.18 eV up, which is the classical barrier to capture without light. Any error in HSE06's gap passes into these energies. Stiff modes rule the phonons' mean energy, so the Huang–Rhys factor is a lower bound. In our tests in GaN, this method's emission peaks were 0.15 to 0.9 eV too low."], "on_the_method": {"known_error": "Twenty donors' levels were 0.15 eV from measured ones on average, but the seven deeper than 0.1 eV were 0.4 off and the worst 1.4; formation energies were 0.5 eV off for Schottky and Frenkel pairs, nearly all in halides, and a like calculation of neutral oxygen vacancies was 0.8 eV off."}}, "run_times": {"this_property": ["Our DFT code, r²SCAN single point (8 atoms, 60 k-points): 12 s on 4 vCPUs (Intel Xeon Platinum 8259CL).", "Our DFT code, HSE06 single point with band energies (8 atoms, 60 k-points, bands at 4 k-points): 65 s on 16 vCPUs (AMD EPYC).", "Our DFT code, r²SCAN single point with band energies (8 atoms, 5×5×5 k-mesh, bands at 4 k-points): 11 s on 4 vCPUs (AMD EPYC).", "Our DFT code, r²SCAN DFPT Γ-point phonons, permittivity and Born charges with their ground state (8 atoms, 75 k-points, further k-points of its own for the field's response): 75 s on 4 vCPUs (Intel Xeon 6975P-C).", "pydefect, finite-size charge corrections, 12 runs: 2 to 3 s each on 4 vCPUs (AMD EPYC), summing to 25 s.", "Its runs, timed or not, include those on the perfect crystal, and any on an element, but not those behind its hull of competing phases."]}}